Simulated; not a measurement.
{"formula": "FePdBr5", "space_group": "C2/c", "property": "band gap", "method": {"name": "HSE06, without phonons or spin–orbit coupling", "program": "dft", "known_error": "In our tests on 44 magnetic insulators of 3d metals, HSE06 missed the measured gap, mostly an edge of absorption, by 0.7 eV on average, and was usually too wide."}, "notes": ["Whether the gap is direct is judged in the zone of the magnetic cell, which is twice as large as the crystal's primitive cell and folds its bands.", "The remaining notes are on the crystal's structure and ground state.", "r²SCAN+U+rVV10 can choose the wrong magnetic order, or give one to a crystal that really has none."], "caution": "The crystal's structure or ground state is in some doubt; see the notes after the results.", "values": {"band_gap_eV": 1.52, "gap_type": "direct", "least_direct_gap_eV": 1.52, "sizes_of_the_largest_moments_within_atomic_spheres_μB": {"Fe": 3.88, "Br": 0.17}}, "structure": {"cell": {"a": 9.07, "b": 11.948, "c": 8.846, "beta": 116.34}, "sites": [["Fe", "4e", 0, 0.3963, 0.25], ["Pd", "4a", 0, 0, 0], ["Br", "4e", 0, 0.9067, 0.25], ["Br", "8f", 0.0123, 0.2838, 0.4657], ["Br", "8f", 0.2079, 0.4565, 0.8379]], "relaxed_in": "r²SCAN+U+rVV10 (U = 2.5 eV on Fe)", "starting_structure": "a calculated one from the Alexandria database"}, "ground_state": {"method": "r²SCAN+U+rVV10", "program": "dft", "energy_above_hull_meV_per_atom": 126, "band_gap_eV": 0.72, "magnetic_order": "antiferromagnetic"}, "notes_on_the_results": {"notes": ["The remaining notes are on the crystal's structure and ground state.", "The crystal's relaxation moved far from the starting structure."]}, "run_times": {"this_property": ["HSE06 single point with band energies (28 atoms, 10 k-points, bands at 6 k-points, spin-polarised): 41 s on 32 vCPUs (AMD EPYC)."]}}